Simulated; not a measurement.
{"formula": "TmOI", "space_group": "P4/nmm", "property": "band gap", "method": {"name": "HSE06, without phonons or spin–orbit coupling, but for the values that name the coupling", "program": "our DFT code"}, "notes": ["HSE06's band edges were sought on its k-mesh, at points where the ground state's bands lie at or near their edges, and where its own levels pointed to a narrower gap. So a place that symmetry doesn't fix is usually taken from those bands, and is only rough.", "Real 4f levels can lie within the gap, and absorb light below it.", "Coordinates of k are in the reciprocal axes of the conventional cell.", "The remaining notes are on the crystal's structure and ground state.", "Tm is calculated as trivalent, with its 4f electrons held in the core, so their moment and levels are left out. Its PAW file is pslibrary's, regenerated with an added f projector that was set by agreement with VASP.", "The ground state's values with spin–orbit coupling are our DFT code's without it, plus the changes that VASP finds in r²SCAN, since our DFT code can't add it with our PAW files that hold 4f electrons in the core."], "caution": "The crystal's structure or ground state is in some doubt; see the notes after the results.", "structure": {"origin_choice": 2, "cell": {"a": 3.85, "c": 9.156}, "sites": [["Tm", "2c", 0.25, 0.25, 0.1155], ["O", "2a", 0.75, 0.25, 0], ["I", "2c", 0.25, 0.25, 0.6786]], "relaxed_in": "r²SCAN+rVV10", "starting_structure": "a measured one from the Crystallography Open Database"}, "values": {"band_gap_eV": 4.27, "gap_type": "indirect", "valence_top_at": "near k = (0.37, 0, 0)", "conduction_bottom_at": "M", "least_direct_gap_eV": 4.61, "least_direct_gap_at": "Γ", "band_gap_with_spin_orbit_eV": 4.05, "least_direct_gap_with_spin_orbit_eV": 4.26}, "ground_state": {"method": "r²SCAN+rVV10", "program": "our DFT code", "energy_above_hull_meV_per_atom": 0, "band_gap_eV": 3.72, "band_gap_with_spin_orbit_eV": 3.5, "magnetic_order_without_4f_moments": "none"}, "notes_on_the_results": {"notes": ["The gap with spin–orbit coupling is HSE06's, less the 0.22 eV that the coupling takes from the gap in VASP's r²SCAN on this structure. That is only an estimate, and may be too wide, since VASP's band edges weren't searched for. The least direct gap with it is estimated in the same way. The coupling can't be added in our DFT code, since our PAW files with 4f electrons in the core are only scalar-relativistic.", "The remaining notes are on the crystal's structure and ground state.", "Learned potentials relaxed some other structures of this formula and put them higher, and DFT didn't calculate them, so one may still be lower.", "The ground state's band edges weren't searched for again with spin–orbit coupling, so its gap with that may be too wide."], "on_the_method": {"known_error": "In our tests on crystals other than halides to which it gave 4 to 6 eV, HSE06 missed 14 measured band gaps by 0.4 eV on average, nearly always too narrow, and 28 edges of absorption by as much, either way."}}, "run_times": {"this_property": ["Our DFT code, HSE06 single point with band energies (6 atoms, 36 k-points, bands at 4 k-points): 26 s on 16 vCPUs (AMD EPYC)."]}}